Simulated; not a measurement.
{"formula": "Ge", "space_group": "P6_3/mmc", "property": "surface energy and band edges", "of": {"face": "(0 0 0 1)", "termination": "Ge, with Ge at 0.82 Å beneath it as cut", "pattern": "2 of 2 that end so"}, "method": {"name": "r²SCAN on a slab, with HSE06 for the band edges that are marked so", "program": "dft", "known_error": "In our tests on ten faces, ionisation energies were on average 0.4 eV off in HSE06 and 0.8 in r²SCAN, and up to 1.1 and 1.7 too low (MgO), and seven faces' affinities 0.3 and 0.4 eV off on average, and up to 0.9 and 1.2; the surface energy is untested."}, "notes": ["The band edges given are the crystal's own.", "Broken Ge–Ge bonds may be left dangling, and a face that rebonds can have a far lower energy and other band edges.", "The surface stress is rough: in our test on one face of a metal, it went from 0.8 to 1.9 N/m with the mesh and the thickness.", "The cut breaks 7.2 Ge–Ge (2.45 Å) bonds per nm², for the two new faces together.", "The slab is bare and stoichiometric. A learned potential (PET-OMat) chose its cut and starting positions, from which r²SCAN relaxed it, with its middle held. A reconstruction may have been missed."], "caution": "Some of these results are doubtful; see the notes after them.", "values": {"surface_energy_J_per_m2": 1.39, "ionisation_energy_eV": 4.78, "electron_affinity_eV": 4.51, "ionisation_energy_hse06_eV": 4.83, "electron_affinity_hse06_eV": 4.26, "work_function_eV": 4.84, "gap_at_face_eV": 0.0, "tensile_surface_stress_averaged_over_directions_N_per_m": -0.2, "outer_atoms_move_out_from_slab_middle_A": {"Ge": 0.0}}, "measured": ["Measured on Ge (diamond, Fd-3m): electron affinity 4.13 eV (298 K).", "Measured on Ge (diamond, Fd-3m): electron affinity 4 eV (300 K).", "Measured on Ge (Fd-3m): electron affinity 4.2 eV.", "Measured on Ge (Fd-3m): ionisation energy 4.8 eV (300 K, photoelectric threshold).", "Measured on Ge (Fd-3m): ionisation energy 4.81 eV (single crystal, cleaved surface, p-type sample, before annealing, photoelectric threshold).", "Measured on Ge (Fd-3m): surface energy 1.06 J/m² ({111} implied).", "Measured on Ge (diamond, Fd-3m): work function 5 eV.", "Measured on Ge (Fd-3m): work function 4.4 eV (300 K).", "Measured on Ge (Fd-3m): work function 4.6 eV (photoelectric)."], "structure": {"cell": {"a": 4.004, "c": 13.144}, "sites": [["Ge", "4e", 0, 0, 0.0932], ["Ge", "4f", "1/3", "2/3", 0.1559]], "relaxed_in": "r²SCAN", "starting_structure": "a calculated one from the Materials Project", "slab": {"atoms": 16, "thickness_A": 26.3, "surface_cell": {"a": 4.0, "b": 4.0, "gamma": 120.0}}}, "ground_state": {"method": "r²SCAN", "program": "dft", "energy_above_hull_meV_per_atom": 8, "magnetic_order": "none"}, "notes_on_the_results": {"notes": ["The face has states of its own at the Fermi level. Moments or a larger reconstruction could open a gap and lower the energy.", "HSE06 was run on a mesh that is coarse for a slab with no gap, so its band edges are less sure.", "Another cut of this face gives 1.35 J/m².", "The remaining notes are on the crystal's structure and ground state.", "Another structure of this formula, a measured one (COD 9011999) in space group Fd-3m, lies 7 meV per atom below the crystal.", "In r²SCAN, a gap as narrow as this crystal's is often half the real one, or less."]}, "run_times": {"this_property": ["The learned potential PET-OMat, screening and relaxations of candidate slabs, 4 runs (at most 128 atoms): from 17 s (1 face) to 5.0 min (14 faces) on 16 vCPUs, summing to 7.7 min.", "r²SCAN relaxation in a fixed cell, 7 runs (cell with vacuum): from 23 s (16 atoms, 81 k-points, 3 steps) to 12 min (80 atoms, 6 k-points, 5 steps) on 16 vCPUs (AMD EPYC), summing to 27 min.", "r²SCAN relaxation in a fixed cell, 4 runs (8 atoms, cell with vacuum): from 16 s (81 k-points, 2 steps) to 32 s (36 k-points, 3 steps) on 4 vCPUs, summing to 94 s.", "r²SCAN single point, 7 runs (cell with vacuum): from 10 s (16 atoms, 196 k-points) to 5.8 min (80 atoms, 12 k-points) on 16 vCPUs, summing to 16 min.", "r²SCAN single point, 8 runs: from 6 s (8 atoms, 25 k-points, cell with vacuum) to 96 s (8 atoms, 1,120 k-points) on 4 vCPUs (Intel Xeon), summing to 4.3 min.", "r²SCAN single point with band energies (80 atoms, 12 k-points, bands at 17 k-points, cell with vacuum): 33 min on 16 vCPUs (Intel Xeon).", "r²SCAN single point with band energies, 2 runs (8 atoms, bands at 1 k-point): 3 s (147 k-points) and 5 s (98 k-points) on 4 vCPUs.", "HSE06 single point with band energies, 2 runs (8 atoms, 98 k-points): 27 s (bands at 1 k-point) and 45 s (bands at 3 k-points) on 16 vCPUs.", "HSE06 single point (48 atoms, 4 k-points, cell with vacuum): 25 min on 32 vCPUs (AMD EPYC).", "HSE06 single point, 3 runs (cell with vacuum): from 21 s (8 atoms, 25 k-points) to 52 min (32 atoms, 10 k-points) on 16 vCPUs, summing to 52 min.", "Together these used 51 vCPU-hours.", "These runs were for 4 cuts of its faces together."]}}